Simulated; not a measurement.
{"formula": "KPb2SbCl8", "space_group": "P2/m", "property": "spin–orbit splittings at the band edges", "method": {"name": "r²SCAN with spin–orbit coupling", "program": "dft", "known_error": "In our tests on 11 semiconductors with no atom heavier than tellurium, r²SCAN's split-off energies were typically 5% under the measured ones (in Carrier and Wei, arXiv:cond-mat/0403409), while its gaps are usually too narrow, and its spin splittings have had only one test against measurement (Sakano et al., arXiv:1205.3005)."}, "notes": ["The bands, and so the gap, were made self-consistent with spin–orbit coupling, with no atom moved.", "The crystal has an inversion, which with time reversal keeps every level twofold, so no band's spins are split.", "Coordinates of k are in the reciprocal axes of the conventional cell.", "The remaining notes are on the crystal's structure and ground state.", "Without spin–orbit coupling, the gap in r²SCAN+rVV10 of a halide of Tl or Pb is typically about 10% too narrow.", "With spin–orbit coupling a gap in r²SCAN+rVV10 is usually too narrow, so it needn't be nearer the real one than the gap without."], "structure": {"cell": {"a": 6.482, "b": 8.695, "c": 6.632, "beta": 90.48}, "sites": [["K", "1a", 0, 0, 0], ["Pb", "2l", 0.5, 0.2493, 0.5], ["Sb", "1b", 0, 0.5, 0], ["Cl", "2m", 0.2599, 0, 0.6251], ["Cl", "2n", 0.2268, 0.5, 0.6649], ["Cl", "4o", 0.2464, 0.2809, 0.1418]], "relaxed_in": "r²SCAN+rVV10", "starting_structure": "a calculated one from the Alexandria database"}, "values": {"r²SCAN_gap_without_the_coupling_eV": 2.69, "r²SCAN_gap_with_the_coupling_eV": 2.18, "valence_top_at": "zone-boundary point k = (0, 0.5, 0)", "conduction_bottom_at": "zone-boundary point k = (0.5, 0.5, 0)", "valence_spin_splitting_meV": 0, "valence_spin_splitting_coefficient_α_eV_Å": 0, "conduction_spin_splitting_meV": 0, "conduction_spin_splitting_coefficient_α_eV_Å": 0}, "ground_state": {"method": "r²SCAN+rVV10", "program": "dft", "energy_above_hull_meV_per_atom": 76, "magnetic_order": "none"}, "notes_on_the_results": {"notes": ["Without the coupling, neither edge is a threefold level that lies clear of the other bands, so no split-off energy is given."]}, "run_times": {"this_property": ["r²SCAN single point, 2 runs (12 atoms): 17 s (36 k-points) and 24 s (96 k-points) on 4 vCPUs (Intel Xeon).", "r²SCAN single point with band energies, 2 runs (12 atoms, 36 k-points): 4 s (bands at 45 k-points) and 6 s (bands at 89 k-points) on 16 vCPUs (AMD EPYC).", "r²SCAN single point with band energies (12 atoms, 36 k-points, bands at 15 k-points): 17 s on 4 vCPUs (Intel Xeon).", "r²SCAN+SOC single point with band energies (12 atoms, 36 k-points, with a search for the band edges over many further k-points): 7 s on 16 vCPUs (AMD EPYC).", "Together these used 8.4 vCPU-minutes."]}}